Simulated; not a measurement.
{"formula": "CoMn4O8", "space_group": "C2/m", "property": "lattice thermal conductivity", "of": {"temperature_K": 600}, "method": {"name": "the phonons' Boltzmann equation with three-phonon, four-phonon and isotope scattering but none by electrons or spins, and wave-like tunnelling between branches, on forces from r²SCAN+U", "program": "The DFT code, phono3py 4.13 and FourPhonon 1.3, with our own scripts for the force constants", "known_error": "In our test of r²SCAN near 300 K on 44 crystals that are bonded in three dimensions, it lay typically 13% above single crystals' measured values and 50% above polycrystals', and one in ten was off by a factor of 2. None of those was a metal or a magnet, or held hydrogen."}, "notes": ["The crystal is taken as perfectly ordered, and any mixing of its elements on one kind of site, as in a solid solution, would usually lower the conductivity, and greatly if their masses differ widely.", "The conductivity is a mean over directions, for the perfect lattice as it is at 0 K, whether or not that survives to this temperature.", "The force constants were fitted to the forces in 108 randomly displaced supercells, without the long-range forces of Born charges, which need a gap.", "The forces are those of the ferromagnetic state that was calculated, at 0 K. Heat that the spins carry is left out, and so is their scattering of phonons. That scattering would lower the lattice's part, above all where the spins are disordered.", "The strongest bonds set the cubic forces' share, which says little of a loosely held atom.", "The carriers' medians are weighted by the heat that each mode carries, and that of the free path needn't be the product of the other two. These medians follow whichever modes still carry the heat, so more scattering can raise them.", "The carriers' speed along a direction is only its part that way, and the figures that name no direction are of the mean.", "Branches are counted from the lowest at each wavevector.", "The phonons' mesh has 630 wavevectors, and a listed mode's share of the heat is that of all its equivalent wavevectors together. The modes nearest Γ also stand for the longer waves that the mesh misses, so their shares, and those of the lowest frequencies, depend on the mesh.", "Tunnelling between branches is in the conductivity, and is left out of the shares of the heat and of the medians.", "An element's sites are numbered in the order in which the structure lists them.", "The heat capacity and the diffusivity too are the vibrations' alone.", "The supercells' electrons are smeared by 0.2 eV, which weakens any anomaly that comes from the Fermi surface.", "Wavevectors q are in the reciprocal axes of the conventional cell.", "The remaining notes are on the crystal's structure and ground state.", "r²SCAN+U can choose the wrong magnetic order, or give one to a crystal that really has none."], "caution": "Some of these results are doubtful; see the notes after them.", "structure": {"cell": {"a": 10.13, "b": 5.683, "c": 5.975, "beta": 121.63}, "sites": [["Co", "2a", 0, 0, 0], ["Mn", "2b", 0, 0.5, 0], ["Mn", "2c", 0, 0, 0.5], ["Mn", "4e", 0.25, 0.25, 0], ["O", "4i", 0.2249, 0, 0.1885], ["O", "4i", 0.2464, 0, 0.7859], ["O", "8j", 0.0279, 0.2451, 0.8066]], "relaxed_in": "r²SCAN+U (U = 2.3 eV on Co and 1.7 eV on Mn)", "starting_structure": "a calculated one from the Alexandria database"}, "values": {"conductivity_W_per_m_K": 5.2, "conductivity_by_axis_W_per_m_K": {"a": 6.4, "b": 7.7, "c": 2.9}, "principal_conductivities_W_per_m_K": [1.6, 6.4, 7.7], "isotopically_pure_conductivity_W_per_m_K": 5.2, "conductivity_in_100_nm_grains_W_per_m_K": 4.4, "conductivity_by_axis_within_one_100_nm_grain_W_per_m_K": {"a": 5.2, "b": 6.7, "c": 2.4}, "frequency_below_which_heat_is_carried_in_100_nm_grains_cm-1": {"50%": 116, "90%": 363}, "percent_of_heat_by_the_lowest_three_branches_in_100_nm_grains": 58, "lattice_thermal_diffusivity_mm2_per_s": 1.5, "isochoric_heat_capacity_MJ_per_m3_K": 3.37, "heat_carriers": {"median_free_path_nm": 11, "median_speed_km_per_s": 3.8, "median_lifetime_ps": 2.4, "percent_of_heat_capacity_that_carries_half_the_heat": 1.5}, "heat_carriers_along_the_best_direction": {"median_speed_km_per_s": 3.2, "median_lifetime_ps": 2.0, "percent_of_heat_capacity_that_carries_half_the_heat": 1.3}, "heat_carriers_along_the_worst_direction": {"median_speed_km_per_s": 2.0, "median_lifetime_ps": 5.1, "percent_of_heat_capacity_that_carries_half_the_heat": 0.31}, "frequency_below_which_heat_is_carried_cm-1": {"50%": 97, "90%": 329}, "percent_of_heat_by_frequency_cm-1": {"0 to 50": 15, "50 to 100": 36, "100 to 150": 15, "150 to 200": 11, "200 to 250": 7, "250 to 300": 4, "300 to 350": 3, "350 to 400": 1, "400 to 450": 1, "450 to 500": 2, "over 500": 4}, "percent_of_heat_by_branch": {"1": 14, "2": 24, "3": 26, "4": 2, "5": 4, "6": 5, "7 to 39": 25}, "modes_that_carry_the_most_heat": [{"branch": 3, "at": "q = (1/5, 0, −1/7)", "equivalent_wavevectors": 2, "frequency_cm-1": 53, "speed_km_per_s": 7.1, "lifetime_ps": 16, "percent_of_heat": 3.2}, {"branch": 3, "at": "q = (0, 1/9, 0)", "equivalent_wavevectors": 2, "frequency_cm-1": 53, "speed_km_per_s": 7.9, "lifetime_ps": 14, "percent_of_heat": 2.7}, {"branch": 3, "at": "q = (1/5, 1/9, 0)", "equivalent_wavevectors": 4, "frequency_cm-1": 73, "speed_km_per_s": 7.3, "lifetime_ps": 7.8, "percent_of_heat": 2.5}, {"branch": 3, "at": "q = (1/5, 0, 0)", "equivalent_wavevectors": 2, "frequency_cm-1": 53, "speed_km_per_s": 7.3, "lifetime_ps": 13, "percent_of_heat": 2.5}, {"branch": 2, "at": "q = (1/5, 1/9, −1/7)", "equivalent_wavevectors": 4, "frequency_cm-1": 46, "speed_km_per_s": 4.5, "lifetime_ps": 14, "percent_of_heat": 1.9}, {"branch": 3, "at": "q = (1/5, 1/9, −1/7)", "equivalent_wavevectors": 4, "frequency_cm-1": 75, "speed_km_per_s": 7.3, "lifetime_ps": 4.9, "percent_of_heat": 1.6}, {"branch": 2, "at": "q = (1/5, 0, 0)", "equivalent_wavevectors": 2, "frequency_cm-1": 32, "speed_km_per_s": 4.6, "lifetime_ps": 20, "percent_of_heat": 1.6}, {"branch": 3, "at": "q = (0, 1/9, 1/7)", "equivalent_wavevectors": 4, "frequency_cm-1": 64, "speed_km_per_s": 6.5, "lifetime_ps": 5.2, "percent_of_heat": 1.4}], "heat_capacity_weighted_anharmonic_linewidth_percent_of_frequency": 3.1, "cubic_forces_at_classical_thermal_displacements_percent_of_harmonic": 20, "four_phonon_percent_of_heat_carrying_phonons_scattering": 8, "tunnelling_percent_of_conductivity": 13}, "ground_state": {"method": "r²SCAN+U", "program": "dft", "energy_above_hull_meV_per_atom": 89, "magnetic_order": "ferromagnetic", "kind_of_order_is_decided_in_this_method": false}, "notes_on_the_results": {"notes": ["Those differ slightly, which adds to the error of any difference between the runs, and can by itself fail a check.", "The direction of the lowest principal value lies along the normal to a and b.", "In r²SCAN+U the crystal has no gap, or one of under 0.1 eV. Heat that electrons carry, which is most of a good metal's, is left out, and so is their scattering of phonons. In our test, InAs, InSb and black phosphorus, whose calculated gaps are under 0.1 eV, came within 13% of their measured conductivities. Cu, TiC and θ-TaN came within 15% of the lattice's part in published calculations that have that scattering, but W was 4 times as high. Al was about 2 to 3.5 times as high as published even without it. TiN, HfN, TaC and NbC, which were checked for their high values, were 4 to 9 times as high as published lattice parts.", "The conductivity would be 8% higher without four-phonon scattering, and unchanged in the relaxation-time approximation.", "Our own correction for the longest sound waves, which phono3py's mesh samples poorly, gives 10% of the conductivity.", "The grains' walls are taken to scatter every phonon. The conductivity in grains includes 0.69 W/(m K) of tunnelling, which was calculated again with the walls' scattering added to the modes' widths. The values by axis within one grain include tunnelling.", "Tunnelling isn't calculated again for the mean values without four-phonon scattering and with one isotope of each element, but is held at 0.69 W/(m K).", "By the fitted force constants, the lowest optical mode at Γ is 127 cm⁻¹, moving the atoms mostly along a, with 89% of its kinetic energy on Mn (67% on Mn2 and 14% on Mn3); and the lowest mode of the waves that double the cell, at q = (0, 0, 1/2), is 50 cm⁻¹, moving the atoms mostly along b, with 47% of its kinetic energy on Mn (33% on Mn3 and 14% on Mn1), 35% on O (17% on O3 and 11% on O1) and 18% on Co. A mode can be low because its atoms are heavy, so these shares needn't show which atom is held most loosely.", "A separate calculation of its harmonic spectrum, by frozen waves, found no imaginary mode at its own wavevectors.", "The remaining notes are on the crystal's structure and ground state.", "The crystal comes out as a metal with its U, which suits insulators: a U favours moments, and an order of charges or orbitals that would open a gap can be missed."]}, "run_times": {"this_property": ["Drawing of randomly displaced supercells: 2 s on 4 vCPUs (AMD EPYC).", "r²SCAN+U single point, 105 runs (spin-polarised): from 76 s (39 atoms, 40 k-points) to 17 min (65 atoms, 30 k-points) on 16 vCPUs, summing to 9.6 h.", "r²SCAN+U single point, with its SCF unconverged, 7 runs (spin-polarised): from 14 min (52 atoms, 3×3×3 k-mesh) to 58 min (65 atoms, 40 k-points) on 16 vCPUs (AMD EPYC), summing to 3.5 h.", "r²SCAN+U single point, 7 runs (spin-polarised): from 18 min (52 atoms, 3×3×3 k-mesh) to 58 min (65 atoms, 40 k-points) on 32 vCPUs, summing to 3.7 h.", "phono3py and FourPhonon, phonon Boltzmann transport with three-phonon scattering and randomly sampled four-phonon processes, after a fit of force constants to given forces (13 atoms, 630 three-phonon q-points): 7.0 min on 16 vCPUs (AMD EPYC).", "Together these used 329 vCPU-hours."]}}